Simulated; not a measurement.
{"formula": "Mg5Rh2", "space_group": "R-3m", "property": "electric field gradients and quadrupole couplings", "method": {"name": "r²SCAN", "program": "dft", "known_error": "In our tests on 74 crystals, 83 quadrupole couplings of various elements lay typically 10% from the measured ones, and within 25% four times in five, though small ones can be far off."}, "notes": ["The gradients are for atoms at rest. Vzz is the tensor's principal value of largest size. A coupling is the size of eQVzz/h, for the isotope's tabulated quadrupole moment Q (Stone, IAEA, INDC(NDS)-0833, 2021). A site's number counts its element's sites in the structure's order."], "caution": "Some of these results are doubtful; see the notes after them.", "values": {"sites": {"Mg1": {"Vzz_1e21_V_per_m2": 0.91, "asymmetry": 0.0, "Vzz_axis": "along c (towards a neighbouring Mg)", "isotope": "25Mg", "quadrupole_coupling_size_MHz": 4.37, "highest_NQR_line_MHz": 1.31}, "Mg2": {"Vzz_1e21_V_per_m2": -1.39, "asymmetry": 0.0, "Vzz_axis": "along c (along its bonds to Mg and Rh)", "isotope": "25Mg", "quadrupole_coupling_size_MHz": 6.67, "highest_NQR_line_MHz": 2.0}, "Mg3": {"Vzz_1e21_V_per_m2": 1.46, "asymmetry": 0.0, "Vzz_axis": "along c (towards a neighbouring Rh)", "isotope": "25Mg", "quadrupole_coupling_size_MHz": 7.02, "highest_NQR_line_MHz": 2.11}, "Rh": {"Vzz_1e21_V_per_m2": -2.09, "asymmetry": 0.0}}}, "structure": {"cell": {"a": 4.542, "c": 20.307}, "sites": [["Mg", "3a", 0, 0, 0], ["Mg", "6c", 0, 0, 0.1401], ["Mg", "6c", 0, 0, 0.4064], ["Rh", "6c", 0, 0, 0.2738]], "relaxed_in": "r²SCAN", "starting_structure": "a calculated one from the Alexandria database"}, "ground_state": {"method": "r²SCAN", "program": "dft", "energy_above_hull_meV_per_atom": 0, "magnetic_order": "none"}, "notes_on_the_results": {"notes": ["At Rh, a coarser mesh of k-points may change the gradient by up to a quarter, or by 0.04 × 10²¹ V/m² where it is small."]}, "run_times": {"this_property": ["r²SCAN single point with electric field gradients (7 atoms, 4,000 k-points): 10 s on 16 vCPUs (AMD EPYC).", "r²SCAN single point with electric field gradients (7 atoms, 1,568 k-points): 17 s on 4 vCPUs (AMD EPYC).", "Together these used 3.8 vCPU-minutes."]}}